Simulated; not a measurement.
{"step": "Ir(cyclo[CCHCHCHCH])* → Ir* + cyclo[CCHCHCHCH]*", "face": "Ir(211)", "about": "Part of a network of reactions for the thermal atomic layer deposition of Ir on itself. The slab was cut from the crystal at rev-vdW-DF2's lattice (a = 3.859 Å), and is 8.5 Å thick, with its lowest 50% of atoms held. It has (111) terraces three atoms wide, between (100) steps. In rev-vdW-DF2's tests of this slab with Cl, CO and an adatom, a finer k-mesh than the energies' moved an energy of adsorption by up to 0.008 eV (0.4%), a wider cell (where the site was the same) by 0.009 eV (0.5%), and more held layers by 0.02 eV (1.2%), where the percentages are of those energies' mean size.", "method": "Plane-wave PAW DFT in our DFT code. rev-vdW-DF2 made the structures and vibrations, from starts that learned potentials proposed, and r²SCAN+rVV10, optB88-vdW and RPBE are single points on those structures. optB88-vdW is close kin to rev-vdW-DF2, so their agreement shows little, and RPBE has no dispersion, so it binds large fragments too weakly. A star marks what is adsorbed. Each fragment is alone in its cell on a clean face, where a film that grows is crowded and rough. Energies are electronic, with no zero-point energy unless they say so. The slab is Ir72, with its lowest 36 atoms held, in a cell of 1.09 nm² by 25 Å, with a dipole correction. Its k-mesh is 2×2 shifted for structures and 3×3 shifted for energies, which are extrapolated from a Gaussian smearing of 0.2 eV. Each energy had a search for lower electronic states. rev-vdW-DF2's also tested for a magnet, and the other methods have spin only where it found one. Wavenumbers are with the slab held still, so by the reduced mass the stretch of a bond to one of its atoms is too low, by up to about half where that atom is much the lighter. Reactants and products are each at their lowest found, and apart, from runs that aren't among those timed here. Atoms count as bonded within 1.22 times the sum of their covalent radii plus 0.1 Å, and hollows of different stacking aren't told apart.", "search": "The learned potential PET-MAD began 32 scans, and refined the lowest, which it also tried at 24 other places. Another learned potential climbed from 32 copies of the lowest tops. DFT tried 3 of the lowest paths, and a lower one may exist. Moves between sites and conformers are taken to be faster than the step. One calculator jumped between all these structures, which is the likely cause of any warning on its trajectory's energy.", "known_errors": ["Against 15 barriers of small molecules on Ru, Rh, Ir and NiAl, derived from measurements (three are those of functionals that match molecular beams, one of them RPBE), the mean absolute error was 0.41 eV (46% of the mean size) in rev-vdW-DF2, 0.50 (55%) in r²SCAN+rVV10, 0.35 (39%) in optB88-vdW and 0.16 (18%) in RPBE. On average rev-vdW-DF2 put the 7 from the gas 0.56 eV (77%) too low, the 5 splittings on the surface 0.29 eV (31%) too low and the 3 recombinations 0.28 eV (22%) too high. In rev-vdW-DF2, 29 differences between them of over 0.2 eV (0.87 on average) were 58% off, and 86% had the right sign. So rev-vdW-DF2 missed our pass mark (0.2 eV and 25%, with differences under 50% off and 85% right in sign). RPBE met it. Trends between faces are barely tested. No measured case had a halogen, a precursor or a large ligand, or was on Mo or a silicide.", "In all 26 whole reactions that were checked against tabulated enthalpies (of metal halides, carbonyls and RuO₄), all four methods put the way from the gaseous precursor to the film too far uphill, by a mean 1.6 to 1.9 eV a molecule (47% to 57% of the mean size). Their spread doesn't show this error, and how it's shared among the steps is unknown.", "A random 162 steps were searched again on PET-MAD alone, about three times as hard and from another seed. In rev-vdW-DF2 its top was over 0.1 eV lower (about 14% of a typical barrier) in 24, and that much higher in 11. Only 10 of the lower ones were converged saddles that lead to the products, and those were at most 0.5 eV lower.", "As a test of the program alone, VASP made r²SCAN+rVV10 single points on the same structures for 1099 steps of smaller fragments without spin. Its barriers differed from our DFT code's by a mean 0.004 eV (0.6% of their mean size), and by at most 0.03."], "outcome": "The top is a saddle that was converged on DFT's forces, with a negative curvature along its mode. DFT relaxations from its two sides gave the structures before and after it. Those could stop at 0.05 eV/Å, so either may be a shelf and no true minimum.", "top_above_the_reactants_eV": {"r²SCAN+rVV10": 1.43, "optB88-vdW": 1.32, "RPBE": 1.32}, "reaction_energy_eV": {"rev-vdW-DF2": 0.27, "r²SCAN+rVV10": 0.16, "optB88-vdW": 0.32, "RPBE": 0.55, "range": "0.39 eV, 120% of their mean size (0.16 eV without RPBE)", "signs": "agree"}, "rates": {"about": "By transition-state theory, at kT/h over the highest in free energy of the top and the two sides, with no tunnelling, diffusion or count of equivalent paths. Where two fragments meet, a constant is per site, and is to be multiplied by both coverages. The adsorbate's atoms vibrate harmonically on a rigid slab, with imaginary modes and those under 50 cm⁻¹ raised to that, which understates the entropy of what is loosely bound.", "°C": [200, 300, 400], "forward": {"rev-vdW-DF2_zero_point_change_to_the_top_eV": -0.01, "rev-vdW-DF2_prefactor_over_the_top_at_300_°C_per_s": "1.7e+13", "log10_rate_constant_per_s": {"rev-vdW-DF2": [-1.5, 1.1, 2.9], "r²SCAN+rVV10": [-1.9, 0.7, 2.6], "optB88-vdW": [-0.9, 1.6, 3.4], "RPBE": [-0.8, 1.7, 3.4], "range": [1.1, 1.0, 0.8], "range_without_RPBE": [1.0, 0.9, 0.8]}}, "backward": {"rev-vdW-DF2_zero_point_change_to_the_top_eV": 0.01, "rev-vdW-DF2_prefactor_over_the_top_at_300_°C_per_s": "1.2e+13", "log10_rate_constant_per_s": {"rev-vdW-DF2": [1.0, 3.2, 4.7], "r²SCAN+rVV10": [-0.5, 1.9, 3.6], "optB88-vdW": [2.3, 4.2, 5.5], "RPBE": [4.7, 6.2, 7.3], "range": [5.2, 4.3, 3.7], "range_without_RPBE": [2.8, 2.3, 1.9]}}}, "in_rev-vdW-DF2": {"apart": {"Ir(cyclo[CCHCHCHCH])*": "Ir to 5 Ir; C to 1 Ir (×5)", "Ir*": "Ir to 5 Ir", "cyclo[CCHCHCHCH]*": "C to 1 Ir (×5)"}, "along_the_path": {"before": {"eV_against_the_top_on_the_structures_mesh": -1.01, "parting_Ir1–C2_Å": 2.04, "bonded": "Ir to 5 Ir; C to 1 Ir (×5)"}, "top": {"eV_against_the_top_on_the_structures_mesh": 0.0, "parting_Ir1–C2_Å": 2.53, "bonded": "Ir to 5 Ir; C to 2 Ir; C to 1 Ir (×4)"}, "after": {"eV_against_the_top_on_the_structures_mesh": -0.63, "parting_Ir1–C2_Å": 3.37, "bonded": "Ir to 5 Ir; C to 2 Ir; C to 1 Ir (×4)"}}, "at_the_top": {"bonds_to_the_slab_Å": {"Ir1–Ir(s)": [2.55, 2.57, 2.65, 2.69, 2.74], "C2–Ir(s)": [2.09, 2.48], "C3–Ir(s)": [2.3], "C5–Ir(s)": [2.23], "C7–Ir(s)": [2.25], "C9–Ir(s)": [2.41]}, "own_bonds_Å": {"C2–C3": 1.47, "C3–C5": 1.43, "C5–C7": 1.44, "C2–C9": 1.47, "C7–C9": 1.43}, "bader_charge_e": -0.19, "bader_charges_e": {"Ir1": 0.0, "C2": -0.24, "C3": -0.09, "C5": -0.08, "C7": -0.09, "C9": -0.07}, "work_function_eV": {"clean": 5.53, "with_it": 4.61}, "d_band_centre_of_the_bonded_atoms_when_clean_eV": -2.07, "largest_move_of_a_slab_atom_Å": 0.27, "wavenumbers_cm-1": "190i 81 98 106 146 178 238 294 317 507 534 779 793 806 809 858 879 949 1000 1035 1057 1111 1240 1288 1346 1367 3080 3129 3134 3149", "structure_Å": "Ir1 0.00 0.00 0.80; C2 -2.36 0.38 1.62; C3 -2.68 1.81 1.53; H4 -1.99 2.58 1.19; C5 -3.97 2.09 2.10; H6 -4.40 3.08 2.25; C7 -4.54 0.83 2.49; H8 -5.51 0.69 2.97; C9 -3.56 -0.19 2.24; H10 -3.70 -1.24 2.49; Ir(s) 1.34 -0.83 -1.34; Ir(s) -0.82 0.93 -1.43; Ir(s) 1.60 1.72 -0.61; Ir(s) -2.25 -0.95 0.01; Ir(s) -0.14 -2.57 0.03; Ir(s) -4.37 0.91 0.25"}}, "doubts": ["Some of these results are doubtful; see the notes after them."], "notes_on_the_results": {"doubts": ["Ir(cyclo[CCHCHCHCH])* has a ring that lies on the slab, and holds its Ir by only one carbon, so it's well on the way to splitting."]}, "run_times": ["a search for a fragment's poses with the learned potential PET-MAD (82 atoms): 742 s on 16 vCPUs (AMD EPYC).", "a search for a step's saddles with the learned potential PET-MAD (82 atoms): 897 s on 16 vCPUs (Intel Xeon).", "rev-vdW-DF2 search for a saddle and its ends in our DFT code, with the learned potential PET-MAD choosing the steps, 3 runs (82 atoms): 442 to 8,811 s each on 16 vCPUs (AMD EPYC, Intel Xeon).", "rev-vdW-DF2 relaxation of a slab in our DFT code (72 atoms): 37 s on 16 vCPUs (AMD EPYC).", "rev-vdW-DF2 single point on a slab in our DFT code, with a search for lower electronic states, 3 runs (72 to 82 atoms): 23 to 479 s each on 16 vCPUs (AMD EPYC).", "r²SCAN+rVV10 single point on a slab in our DFT code, with a search for lower electronic states, 2 runs (72 to 82 atoms): 120 to 213 s each on 16 vCPUs (AMD EPYC).", "optB88-vdW single point on a slab in our DFT code, with a search for lower electronic states, 2 runs (72 to 82 atoms): 48 to 63 s each on 16 vCPUs (AMD EPYC).", "RPBE single point on a slab in our DFT code, with a search for lower electronic states, 2 runs (72 to 82 atoms): 37 to 85 s each on 16 vCPUs (AMD EPYC, Intel Xeon).", "searches for saddles and their ends with a learned potential, and not DFT (82 atoms): 27 s on one shared H100.", "rev-vdW-DF2 relaxation of a held top in our DFT code, with the learned potential PET-MAD choosing the steps (82 atoms): 88 s on 16 vCPUs (AMD EPYC).", "rev-vdW-DF2 force constants of an adsorbate by finite differences in our DFT code, 2 runs (82 atoms): 726 to 1,167 s each on 16 vCPUs (AMD EPYC, Intel Xeon)."]}